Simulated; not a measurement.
{"material": "amorphous Tm₀.₆Al₀.₄O₀.₉₁N₀.₃₉ on InGaAs₂", "family": "amorphous insulators on silicon, germanium and other cubic channels", "design": {"channel": "InGaAs2", "host": "Tm", "guest": "Al", "share": 0.4, "nitrogen": 0.3}, "what": "one cell of amorphous Tm₀.₆Al₀.₄O₀.₉₁N₀.₃₉", "formula": "Al20Tm30N20O45", "method": "Quenched from the melt with the learned potential PET-MAD, which also gave the vibrations, and relaxed with its cell in r²SCAN (our DFT code). The gap with vibrations is from one snapshot, so its difference from the gap at rest is noisy. A gap is at Γ. It passes over one filled level for every 20 anions, and up to as many empty ones that are spread over fewer than ten atoms. The optical permittivity is from r²SCAN in VASP.", "check_against_measurements": {"summary": "This method failed its check, against internal photoemission from one group on 12 channels and photoemission from seven groups on silicon. Between channels, a change in the insulator's conduction edge over the channel's valence edge was 0.68 eV off (root mean square), where 0.5 was allowed and predicting no change gives 0.70. A change of insulator was 0.69 eV off for electrons, against 0.64, and 0.87 for holes, against 0.92. Without silica, both were about twice as far off as predicting no change. Against internal photoemission, the conduction edges of insulators other than silica lay 0.5 eV too low on silicon, on average, and 0.5 eV too high on germanium. Barriers for holes were 0.7 eV too high on average, and Al₂O₃'s and HfO₂'s on silicon 0.9 to 2.3 eV too high. Nine of the alloy channels weren't compared, SiGe among them. The channel's gap, which the barrier for electrons subtracts, is unchecked, as are the density, the permittivity and the bonds.", "properties": {}}, "known_limit": "Where our DFT code holds a lanthanide's 4f shell in the core, it uses pslibrary's PAW files with an added f projector. That projector was set by agreement with VASP, so a repeat in VASP isn't wholly independent.", "caveats": ["The learned potential treated Tm as Lu. DFT has Tm with its 4f shell in the core, so the edges leave out any 4f levels.", "By our own rule, a cell is partly crystallised if its cations' strongest Bragg peak is over half a perfect crystal's. Glassy ones have 0.15 to 0.4 of it, and some lie between.", "The hybrid's gaps of these glasses can miss those of real films by about 2 eV either way. Silica's is 9.9 eV against a measured 8.9 (Afanas'ev and Stesmans, 2000)."], "quench_ps": 14.1, "partly_crystallised": false, "density_g_cm3": 6.884, "optical_permittivity_zz": 3.89, "gap_ev": {"r2scan": 2.882, "hse06": 3.669, "dielectric_dependent_pbe0": 4.444, "dielectric_dependent_pbe0_with_vibrations": 4.277}, "cations": {"Al": {"anions_around": 4.0, "median_bond_angstrom": 1.816}, "Tm": {"anions_around": 5.833, "median_bond_angstrom": 2.274}}, "largest_force_left_ev_angstrom": 0.008, "structure_from_learned_potential": {"lattice_angstrom": [[11.683, 0.0, 0.0], [0.0, 11.683, 0.0], [0.0, 0.0, 11.683]], "sites_fractional": [["N", 0.1436, 0.9516, 0.621], ["O", 0.051, 0.0956, 0.3671], ["Tm", 0.9928, 0.9245, 0.4122], ["N", 0.4987, 0.0986, 0.9332], ["Tm", 0.7443, 0.3768, 0.9621], ["Al", 0.6331, 0.0573, 0.8597], ["Al", 0.7147, 0.0026, 0.3858], ["Tm", 0.5573, 0.5365, 0.1979], ["N", 0.4489, 0.6804, 0.2623], ["Tm", 0.2689, 0.6181, 0.2288], ["O", 0.1634, 0.8112, 0.8412], ["Tm", 0.4421, 0.2077, 0.7708], ["Tm", 0.0823, 0.7738, 0.6621], ["O", 0.2635, 0.1437, 0.7733], ["Al", 0.8537, 0.7454, 0.4991], ["Tm", 0.5488, 0.8141, 0.1781], ["Al", 0.575, 0.4712, 0.7107], ["O", 0.6216, 0.1494, 0.7379], ["O", 0.1019, 0.5963, 0.33], ["Al", 0.8196, 0.731, 0.2641], ["O", 0.0823, 0.2803, 0.205], ["Al", 0.9948, 0.2978, 0.0769], ["O", 0.5401, 0.172, 0.2309], ["Al", 0.3237, 0.4349, 0.8113], ["O", 0.9395, 0.3573, 0.6483], ["O", 0.0526, 0.674, 0.9836], ["Al", 0.1396, 0.6734, 0.4523], ["Tm", 0.8007, 0.92, 0.6673], ["O", 0.3114, 0.2347, 0.1909], ["O", 0.7455, 0.2792, 0.5232], ["N", 0.0923, 0.2608, 0.9617], ["O", 0.6552, 0.4316, 0.3135], ["O", 0.2562, 0.742, 0.3807], ["Al", 0.7629, 0.648, 0.0611], ["O", 0.7406, 0.6921, 0.9193], ["O", 0.526, 0.8469, 0.9936], ["N", 0.9348, 0.8355, 0.7596], ["O", 0.1539, 0.9381, 0.178], ["O", 0.0688, 0.03, 0.8349], ["Tm", 0.8155, 0.494, 0.2489], ["Tm", 0.0204, 0.8088, 0.1251], ["Tm", 0.6213, 0.2643, 0.3903], ["Tm", 0.853, 0.6731, 0.7757], ["Tm", 0.7057, 0.1111, 0.1368], ["N", 0.2059, 0.6185, 0.5929], ["O", 0.4716, 0.8649, 0.4466], ["O", 0.764, 0.1327, 0.3169], ["N", 0.4259, 0.4109, 0.6909], ["Tm", 0.2364, 0.095, 0.5456], ["O", 0.8604, 0.2641, 0.8626], ["Tm", 0.5902, 0.7697, 0.8414], ["Al", 0.1945, 0.6889, 0.9327], ["Tm", 0.9887, 0.398, 0.8395], ["O", 0.7472, 0.0521, 0.958], ["N", 0.3395, 0.3167, 0.9156], ["O", 0.7002, 0.5093, 0.0781], ["O", 0.663, 0.4886, 0.5852], ["O", 0.1693, 0.3617, 0.4991], ["Tm", 0.9255, 0.2093, 0.3065], ["Al", 0.0285, 0.8857, 0.8711], ["O", 0.641, 0.93, 0.7651], ["Tm", 0.8334, 0.4351, 0.5175], ["O", 0.6693, 0.3915, 0.797], ["Tm", 0.2413, 0.3637, 0.0726], ["O", 0.4431, 0.6298, 0.5122], ["O", 0.145, 0.5084, 0.1239], ["N", 0.8153, 0.9177, 0.4744], ["O", 0.6378, 0.9558, 0.2579], ["Tm", 0.636, 0.6425, 0.5105], ["O", 0.0858, 0.1757, 0.6149], ["N", 0.422, 0.4226, 0.142], ["N", 0.7956, 0.6381, 0.3965], ["Tm", 0.101, 0.4206, 0.3353], ["Al", 0.202, 0.2522, 0.8532], ["O", 0.2438, 0.7414, 0.0751], ["O", 0.4185, 0.838, 0.728], ["Al", 0.2702, 0.8884, 0.1005], ["O", 0.3963, 0.0686, 0.6351], ["N", 0.9263, 0.4312, 0.0281], ["O", 0.4438, 0.3211, 0.4134], ["Tm", 0.5218, 0.9546, 0.6024], ["Al", 0.381, 0.3475, 0.2768], ["Al", 0.0083, 0.5582, 0.0714], ["Tm", 0.2727, 0.9601, 0.7803], ["Al", 0.0872, 0.3231, 0.6188], ["Al", 0.1498, 0.5428, 0.723], ["Al", 0.036, 0.0539, 0.688], ["N", 0.0024, 0.5753, 0.7542], ["N", 0.6875, 0.7071, 0.1823], ["N", 0.0111, 0.7581, 0.4936], ["Tm", 0.3745, 0.6655, 0.6876], ["Al", 0.443, 0.9737, 0.0007], ["O", 0.9121, 0.8538, 0.2638], ["N", 0.917, 0.3856, 0.357], ["Tm", 0.4752, 0.2505, 0.0656], ["N", 0.9023, 0.646, 0.1504], ["N", 0.2678, 0.5844, 0.8368], ["O", 0.2965, 0.0732, 0.3763], ["O", 0.8935, 0.1847, 0.1138], ["N", 0.7529, 0.7319, 0.6259], ["Al", 0.4049, 0.7354, 0.403], ["Tm", 0.3411, 0.4471, 0.5142], ["O", 0.8847, 0.0814, 0.7026], ["O", 0.9679, 0.9216, 0.002], ["O", 0.4018, 0.9514, 0.1561], ["Tm", 0.4649, 0.0305, 0.3253], ["O", 0.2869, 0.4563, 0.3287], ["O", 0.5942, 0.0655, 0.4613], ["Tm", 0.7756, 0.2388, 0.6983], ["Tm", 0.1835, 0.1091, 0.2429], ["Tm", 0.9243, 0.1038, 0.9363], ["O", 0.2988, 0.9501, 0.9655], ["O", 0.5431, 0.6177, 0.7511], ["O", 0.6535, 0.264, 0.058], ["N", 0.1659, 0.38, 0.7489]]}, "structure_after_r2scan": {"lattice_angstrom": [[11.776, 0.101, -0.204], [0.101, 11.766, 0.201], [-0.204, 0.201, 11.511]], "sites_fractional": [["N", 0.1308, 0.9561, 0.6109], ["O", 0.0654, 0.0968, 0.3733], ["Tm", 0.9994, 0.924, 0.4122], ["N", 0.5017, 0.0975, 0.9366], ["Tm", 0.7489, 0.3765, 0.9645], ["Al", 0.632, 0.0578, 0.8611], ["Al", 0.7187, 0.0043, 0.388], ["Tm", 0.5592, 0.5352, 0.1947], ["N", 0.4531, 0.6753, 0.2688], ["Tm", 0.2712, 0.6152, 0.2289], ["O", 0.1656, 0.8094, 0.8396], ["Tm", 0.4365, 0.2061, 0.7678], ["Tm", 0.0812, 0.771, 0.6611], ["O", 0.2598, 0.1453, 0.7719], ["Al", 0.8532, 0.7508, 0.4974], ["Tm", 0.5509, 0.8147, 0.1868], ["Al", 0.5756, 0.4758, 0.7102], ["O", 0.6176, 0.1569, 0.7409], ["O", 0.1052, 0.5977, 0.3244], ["Al", 0.8227, 0.7308, 0.2599], ["O", 0.084, 0.2801, 0.208], ["Al", 0.9964, 0.2934, 0.0759], ["O", 0.5445, 0.1718, 0.2329], ["Al", 0.3239, 0.4316, 0.8145], ["O", 0.9383, 0.3641, 0.6481], ["O", 0.0529, 0.6778, 0.9831], ["Al", 0.1389, 0.6715, 0.4492], ["Tm", 0.7942, 0.9241, 0.6655], ["O", 0.3144, 0.236, 0.1947], ["O", 0.7457, 0.283, 0.525], ["N", 0.0954, 0.255, 0.9646], ["O", 0.6624, 0.4298, 0.3143], ["O", 0.2543, 0.7406, 0.3777], ["Al", 0.7606, 0.6511, 0.0583], ["O", 0.7392, 0.6992, 0.9153], ["O", 0.5223, 0.8452, 0.9971], ["N", 0.9345, 0.8352, 0.7552], ["O", 0.156, 0.9384, 0.176], ["O", 0.0719, 0.0232, 0.833], ["Tm", 0.8174, 0.4964, 0.2467], ["Tm", 0.026, 0.8037, 0.1292], ["Tm", 0.6238, 0.2633, 0.3895], ["Tm", 0.8518, 0.6743, 0.7753], ["Tm", 0.7097, 0.1097, 0.1357], ["N", 0.2057, 0.6094, 0.5906], ["O", 0.4751, 0.8597, 0.4424], ["O", 0.7683, 0.1346, 0.3201], ["N", 0.428, 0.4126, 0.6976], ["Tm", 0.2174, 0.1064, 0.5327], ["O", 0.8641, 0.2659, 0.8674], ["Tm", 0.583, 0.7729, 0.8431], ["Al", 0.1938, 0.6852, 0.9334], ["Tm", 0.9898, 0.3982, 0.8373], ["O", 0.7506, 0.0537, 0.9579], ["N", 0.3396, 0.3101, 0.9182], ["O", 0.7007, 0.5118, 0.0734], ["O", 0.6547, 0.496, 0.5804], ["O", 0.1751, 0.3458, 0.5007], ["Tm", 0.93, 0.21, 0.3134], ["Al", 0.0301, 0.8801, 0.8705], ["O", 0.6341, 0.9338, 0.7649], ["Tm", 0.8261, 0.4411, 0.5144], ["O", 0.6801, 0.3968, 0.7929], ["Tm", 0.2399, 0.3649, 0.0722], ["O", 0.4389, 0.6289, 0.5172], ["O", 0.1452, 0.509, 0.1244], ["N", 0.8265, 0.9215, 0.4743], ["O", 0.6424, 0.9575, 0.2592], ["Tm", 0.6324, 0.6519, 0.5007], ["O", 0.0687, 0.1785, 0.6166], ["N", 0.4215, 0.4239, 0.1432], ["N", 0.7975, 0.6404, 0.3972], ["Tm", 0.1031, 0.4209, 0.3328], ["Al", 0.2025, 0.2495, 0.8554], ["O", 0.2442, 0.7431, 0.0754], ["O", 0.4148, 0.8343, 0.726], ["Al", 0.2699, 0.8893, 0.0986], ["O", 0.3842, 0.0669, 0.6314], ["N", 0.9301, 0.4315, 0.0285], ["O", 0.4496, 0.3197, 0.418], ["Tm", 0.5104, 0.9525, 0.6034], ["Al", 0.3827, 0.3476, 0.2796], ["Al", 0.007, 0.5596, 0.069], ["Tm", 0.2657, 0.9629, 0.774], ["Al", 0.0833, 0.3236, 0.6183], ["Al", 0.1485, 0.5399, 0.7232], ["Al", 0.0272, 0.0527, 0.686], ["N", 0.0044, 0.5777, 0.7554], ["N", 0.6877, 0.7041, 0.1803], ["N", 0.0111, 0.7536, 0.4894], ["Tm", 0.3731, 0.6612, 0.6903], ["Al", 0.4418, 0.9736, 0.0012], ["O", 0.9141, 0.8513, 0.2603], ["N", 0.9219, 0.3863, 0.3614], ["Tm", 0.4764, 0.2525, 0.0669], ["N", 0.902, 0.6459, 0.1465], ["N", 0.2656, 0.5787, 0.8421], ["O", 0.3007, 0.0728, 0.3755], ["O", 0.8965, 0.1836, 0.1167], ["N", 0.7485, 0.7394, 0.6209], ["Al", 0.4015, 0.7345, 0.4037], ["Tm", 0.3411, 0.4445, 0.5181], ["O", 0.8789, 0.0812, 0.7164], ["O", 0.9706, 0.9172, 0.9998], ["O", 0.4007, 0.9516, 0.1579], ["Tm", 0.4665, 0.0327, 0.3243], ["O", 0.2874, 0.4524, 0.3307], ["O", 0.5991, 0.0588, 0.4661], ["Tm", 0.772, 0.2425, 0.7039], ["Tm", 0.186, 0.109, 0.2372], ["Tm", 0.9275, 0.0991, 0.9328], ["O", 0.2989, 0.9518, 0.9617], ["O", 0.5416, 0.6162, 0.7596], ["O", 0.6532, 0.265, 0.0573], ["N", 0.1659, 0.379, 0.7486]]}, "run_times": ["r²SCAN and HSE06 on the channel's crystal in our DFT code (8 atoms): 279 s on 16 vCPUs (AMD EPYC).", "melt, quench and vibrations of the glass with PET-MAD, 6 runs (115 atoms): 2,224 to 2,923 s each on 4 vCPUs (AMD EPYC).", "r²SCAN relaxation of the glass in our DFT code, 6 runs (115 atoms): 216 to 487 s each on 16 vCPUs (AMD EPYC, Intel Xeon).", "levels of the glass in our DFT code, once with HSE06 and twice with dielectric-dependent PBE0, 6 runs (115 atoms): 228 to 716 s each on 16 vCPUs (AMD EPYC, Intel Xeon).", "melt and quench of the insulator on the channel with PET-MAD, 10 runs (253 atoms): 546 to 1,630 s each on 16 vCPUs (AMD EPYC, Intel Xeon).", "r²SCAN relaxation of the stack in our DFT code, 10 runs (253 atoms): 312 to 1,015 s each on 16 vCPUs (Intel Xeon)."]}